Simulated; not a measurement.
{"formula": "YNi6Pd6", "space_group": "Immm", "property": "relaxed structure and formation energy", "method": {"name": "r²SCAN", "program": "dft", "known_error": "On magnetic metals in our tests, it missed measured formation enthalpies by 0.08 eV per atom and volumes by 2% on average. Its competing phases and elements may have used any of our builds. Put on one zero, their energies agreed within 0.13 meV per atom in nine of ten, but about one magnetic run in fifty ended in another state."}, "notes": ["A learned potential took the relaxation's first steps, and DFT finished it. No distortion of lower symmetry was looked for, except any that an order of spins or orbitals brings, so the crystal may be unstable against one.", "The hull is built from a list of measured and predicted phases of these elements, in the same method. Most of those were relaxed by a learned potential and then loosely by DFT, which in a few left the potential's cell as it was.", "In our tests the cohesive energies of 22 transition metals missed by 0.4 eV per atom on average, and a compound carries its elements' errors in proportion.", "The states at the Fermi level are averaged over about 0.1 eV.", "A label such as Ni1 counts that element's sites, in the structure's order.", "The formation energy is relative to hcp Y (ferromagnetic in r²SCAN, unlike the real metal; the moments lower that metal by about 40 meV per Y atom), ferromagnetic fcc Ni and fcc Pd (ferromagnetic in r²SCAN, unlike the real metal; the moments lower that metal by about 10 meV per Pd atom).", "Our list of phases has no other structure of this formula, so none was compared.", "r²SCAN can give a metal moments that are too large, or that the real one lacks, and can choose the wrong order."], "structure": {"cell": {"a": 4.89, "b": 8.46, "c": 8.677}, "sites": [["Y", "2a", 0, 0, 0], ["Ni", "4j", 0.5, 0, 0.2379], ["Ni", "8k", 0.25, 0.25, 0.25], ["Pd", "4g", 0, 0.3439, 0], ["Pd", "4h", 0, 0.3105, 0.5], ["Pd", "4i", 0, 0, 0.3453]], "relaxed_in": "r²SCAN", "before_relaxation": {"source": "a calculated one from the Alexandria database", "space_group": "Immm", "cell": {"a": 4.937, "b": 8.559, "c": 8.775}, "sites": [["Y", "2a", 0, 0, 0], ["Ni", "4j", 0.5, 0, 0.237], ["Ni", "8k", 0.25, 0.25, 0.25], ["Pd", "4g", 0, 0.3438, 0], ["Pd", "4h", 0, 0.3107, 0.5], ["Pd", "4i", 0, 0, 0.3455]]}}, "values": {"formation_energy_eV_per_atom": -0.235, "energy_above_hull_meV_per_atom": 44, "cohesive_energy_eV_per_atom": 4.59, "band_gap_eV": 0.0, "states_at_fermi_level_per_eV_per_atom": 1.12, "unenhanced_sommerfeld_coefficient_mJ_per_K2_per_mol_of_atoms": 2.63, "density_g_per_cm3": 9.99, "volume_Å3_per_atom": 13.81, "magnetic_order": "ferromagnetic", "kind_of_order_is_decided_in_this_method": true, "net_moment_μB_per_formula_unit": 5.42, "dimensions_of_bonding": 3, "is_polar": false, "nearest_neighbours_Å": {"Ni–Ni": 2.45, "Ni–Pd": 2.54, "Y–Pd": 2.91}, "neighbours": {"Y": "8 Pd (2 at 2.91, 4 at 2.92 and 2 at 3.00 Å) and 12 Ni (4 at 3.20 and 8 at 3.27 Å)", "Ni1": "4 Ni at 2.45 Å, 6 Pd (2 at 2.61, 2 at 2.62 and 2 at 2.63 Å) and 2 Y at 3.20 Å [distorted icosahedron]", "Ni2": "4 Ni at 2.45 Å, 6 Pd (2 at 2.54, 2 at 2.58 and 2 at 2.61 Å) and 2 Y at 3.27 Å [icosahedron]", "Pd1": "6 Ni (4 at 2.61 and 2 at 2.63 Å), 7 Pd (1 at 2.64, 2 at 2.77 and 4 at 3.09 Å) and 1 Y at 2.91 Å", "Pd2": "6 Ni (4 at 2.54 and 2 at 2.61 Å), 5 Pd (2 at 2.77, 2 at 2.95 and 1 at 3.21 Å) and 2 Y at 2.92 Å", "Pd3": "6 Ni (4 at 2.58 and 2 at 2.62 Å), 7 Pd (1 at 2.69, 2 at 2.95 and 4 at 3.09 Å) and 1 Y at 3.00 Å"}, "lowest_mixture_of_other_formulas": [{"formula": "Ni", "share_of_atoms": 0.385}, {"formula": "NiPd3", "space_group": "P4/mmm", "share_of_atoms": 0.308, "formation_energy_eV_per_atom": -0.023, "structure_is_by_analogy": true}, {"formula": "YPd3", "space_group": "Pm-3m", "share_of_atoms": 0.308, "formation_energy_eV_per_atom": -0.883, "structure_is_from": "the Materials Project"}], "energy_above_that_mixture_meV_per_atom": 44}, "run_times": {"relaxation_and_ground_state": ["The learned potential PET-OMat, first guess at the structure, which DFT may not use (13 atoms): 8 s on 4 vCPUs (AMD EPYC).", "r²SCAN single point, 2 runs (13 atoms): 26 s (256 k-points, light settings) and 30 s (48 k-points, spin-polarised) on 4 vCPUs (Intel Xeon).", "r²SCAN single point, 8 runs (spin-polarised): from 20 s (13 atoms, 256 k-points, light settings) to 3.0 min (26 atoms, 128 k-points, light settings) on 16 vCPUs (Intel Xeon), summing to 11 min.", "r²SCAN relaxation, 3 runs (spin-polarised): from 35 s (13 atoms, 256 k-points, 5 steps) to 2.4 min (13 atoms, 256 k-points, 6 steps) on 16 vCPUs (Intel Xeon), summing to 4.7 min.", "r²SCAN single point, 5 runs (spin-polarised, light settings): from 2.1 min (26 atoms, 128 k-points) to 15 min (13 atoms, 256 k-points) on 16 vCPUs (Intel Xeon), summing to 33 min.", "r²SCAN single point with band energies (13 atoms, 500 k-points, bands at 228 k-points, spin-polarised): 73 s on 16 vCPUs (Intel Xeon).", "Together these used 13 vCPU-hours."]}}